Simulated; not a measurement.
{"material": "amorphous Sn₆₂In₂₆Zn₁₂ oxide", "nominal_atomic_percent": {"In": 9.45, "O": 63.64, "Sn": 22.55, "Zn": 4.36}, "how_its_cells_were_made": "The learned potential PET-MAD-S 1.6 cooled 6 melts of about 101 atoms (starting temperature 3600 to 3800 K) at 78 to 240 K/ps, with its pressure corrected to DFT's, to 45% of their starting temperature, and then to 300 K in a few ps. VASP, in r²SCAN+rVV10 without spin, then relaxed each glass's atoms and volume at 0 K. Springs kept the hot anions from pairing. So fast a quench leaves more disorder than a real glass has, and the composition may really crystallise or unmix.", "cell": "Number 2 of 6. One cell's values scatter about the glass's.", "atoms_in_the_cell": {"In": 10, "O": 66, "Sn": 23, "Zn": 5}, "structure": {"method": "A learned potential's quench, last relaxed in r²SCAN+rVV10 by our DFT code.", "cubic_cell_side_angstrom": 11.01, "positions_angstrom": {"In": [[5.11, 1.28, 3.69], [1.47, 3.55, 8.89], [8.09, 0.3, 3.03], [10.5, 8.58, 2.95], [8.95, 3.6, 7.63], [5.97, 10.64, 0.5], [5.13, 3.62, 6.56], [3.09, 1.98, 0.59], [2.62, 3.46, 3.88], [7.06, 5.86, 3.76]], "O": [[6.69, 0.05, 9.56], [1.43, 2.92, 2.15], [5.6, 1.62, 7.32], [8.76, 5.78, 9.97], [2.26, 9.2, 10.57], [6.77, 4.39, 5.37], [10.96, 7.76, 8.95], [5.26, 10.44, 4.93], [0.61, 10.08, 5.8], [3.26, 0.33, 3.25], [4.06, 10.82, 8.65], [6.46, 7.47, 5.17], [3.74, 3.6, 8.33], [1.38, 2.28, 7.26], [1.92, 5.57, 8.72], [0.68, 6.42, 0.45], [5.08, 9.79, 2.27], [10.52, 1.38, 0.54], [0.94, 10.43, 8.51], [10.31, 4.34, 1.15], [1.0, 4.39, 5.09], [9.01, 7.59, 1.65], [1.83, 1.49, 9.86], [9.43, 2.81, 5.82], [5.53, 6.09, 8.78], [8.46, 1.57, 8.4], [9.83, 5.56, 7.11], [4.24, 5.65, 6.32], [5.04, 8.7, 7.55], [1.62, 9.23, 3.29], [4.21, 2.86, 2.19], [3.55, 6.83, 10.36], [7.09, 1.54, 4.46], [9.06, 5.12, 4.1], [9.32, 2.19, 2.89], [9.62, 7.74, 4.78], [6.93, 3.86, 8.27], [3.77, 8.05, 4.65], [7.88, 10.28, 1.21], [7.1, 4.08, 2.62], [3.94, 0.1, 0.37], [7.65, 7.22, 7.2], [6.37, 1.3, 1.88], [1.55, 0.3, 1.34], [10.12, 10.64, 3.13], [5.4, 8.7, 10.72], [8.19, 8.53, 9.53], [2.48, 8.1, 8.15], [10.95, 9.2, 0.75], [3.21, 7.87, 1.75], [1.09, 1.49, 4.31], [2.5, 4.04, 10.89], [5.91, 7.09, 2.61], [9.56, 9.07, 7.27], [10.4, 3.49, 9.23], [5.51, 5.06, 0.23], [7.63, 3.04, 10.82], [1.05, 7.14, 6.07], [3.18, 0.1, 6.31], [9.73, 10.57, 9.95], [7.26, 10.18, 6.87], [7.58, 9.45, 3.98], [5.1, 2.51, 10.48], [2.73, 5.3, 2.77], [4.1, 2.67, 5.01], [0.51, 6.66, 3.3]], "Sn": [[0.1, 1.31, 2.52], [10.62, 5.93, 5.14], [2.36, 0.74, 8.02], [8.39, 10.5, 8.51], [9.57, 2.96, 10.94], [8.18, 3.23, 4.28], [2.44, 7.24, 3.47], [8.17, 8.7, 5.74], [0.65, 10.75, 10.57], [6.54, 2.02, 9.1], [4.01, 8.91, 9.35], [9.03, 9.06, 0.25], [2.07, 10.72, 4.69], [5.56, 8.73, 3.82], [4.06, 4.97, 9.73], [1.31, 4.8, 1.41], [1.62, 7.25, 9.95], [0.65, 8.8, 7.26], [3.06, 9.89, 1.72], [9.16, 7.02, 8.45], [5.67, 6.89, 6.97], [5.99, 3.22, 1.21], [5.22, 10.7, 6.88]], "Zn": [[0.3, 2.63, 5.7], [4.95, 7.19, 0.92], [6.96, 5.21, 9.83], [2.53, 6.26, 6.97], [9.65, 6.1, 0.72]]}}, "density": {"method": "The volume that VASP's r²SCAN+rVV10 gave after the learned potential's quench.", "known_error": "It was 4% from the measured density (root mean square) in 45 oxide glasses and dense films.", "g_per_cm3": 6.55}, "thermal_conductivity": {"method": "Calculated by the harmonic theory of Allen and Feldman, in r²SCAN+rVV10 without spin, by our plane-wave PAW DFT code. That relaxed the cell's atoms again at its volume, to 0.003 eV/Å, and found its force constants by perturbation theory, at 500 eV and Γ. They were interpolated to 4×4×4 wavevectors, with the long-ranged forces of the Born charges. A mode's diffusivity sums its couplings to the others by the heat flux, and we gave that sum's delta function a Gaussian's standard deviation of 1 meV, which is four spacings of the lower half of the modes. The modes have Bose–Einstein statistics, and the structure is frozen at every temperature. Anharmonicity, the long free paths of sound waves, any electrons' heat and a film's interfaces are left out.", "known_error": "It usually reads low, and it failed its check on films. For about 55 bulk oxide glasses at room temperature, it gave a median 0.8 of the measured value, and 0.65 to 1.1 for eight in ten. About a quarter of those were measured as diffusivities, which we multiplied by our own heat capacities. For 19 oxide and nitride films the median was 0.8 too, but that range was 0.5 to 1.6, and it predicted the changes between one laboratory's films no better than assuming none. In–Zn and In–Ga–Zn oxides read 0.45 to 0.75, and no oxide of Hf or Zr could be checked. Other temperatures are nearly unchecked, and the cold values can be much lower still, as Si₃N₄'s was at 100 K.", "at_300_k_w_per_m_k": 0.778, "along_x_y_and_z_at_300_k_w_per_m_k": [0.76, 0.806, 0.769], "by_temperature_w_per_m_k": {"100 K": 0.426, "150 K": 0.566, "200 K": 0.663, "250 K": 0.731, "300 K": 0.778, "400 K": 0.836, "500 K": 0.867, "600 K": 0.886}}, "dielectric_response": {"method": "Perturbation theory in r²SCAN+rVV10 by our DFT code, on a shifted 2×2×2 mesh, with the ions' part from the harmonic modes at Γ. One soft mode can dominate that part in a cell.", "known_error": "These weren't themselves checked against measurements. In 356 oxide cells both constants were a median 2% above those of a method in VASP, whose static constant erred by about 25% against measured oxides. That one was 1.6 to 1.8 times too high for five of nine films with much La or Zr, and only 0.4 to 0.6 of the four highest measured constants, those of Nb₂O₅, SrTa₂O₆, LaLuO₃ and a bismuth borate.", "electronic_dielectric_constant": 4.32, "static_dielectric_constant": 15.4, "mean_born_charges_e": {"In": 3.39, "O": -2.09, "Sn": 4.04, "Zn": 2.17}}, "notes_on_the_results": {"remarks": ["1 of the 6 melts showed Bragg peaks at first, and ended amorphous only when cooled again, faster."]}, "run_times": ["r²SCAN+rVV10 relaxation, perturbation theory with a field and Allen–Feldman sums in our DFT code (104 atoms): 794 s on 16 vCPUs (AMD EPYC)."]}